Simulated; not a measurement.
{"formula": "YCoSn", "space_group": "C2/m", "property": "plasma frequency and Fermi velocity", "method": {"name": "r²SCAN", "program": "The DFT code and BoltzTraP2 26.3.1", "known_error": "In our tests on 28 metals, its plasma frequencies missed the measured ones by 13% in the median and were mostly too high, most of all in the magnets Fe and FeSn, at 1.7 and 2.6 times the measured."}, "notes": ["BoltzTraP2 interpolated the bands from 1313 irreducible k-points. The sums over the Fermi surface are at 300 K, without spin–orbit coupling. The plasma frequency is Drude's, unscreened. All electrons are taken to have one mean free path λ, which isn't calculated. Correlations that make electrons heavier are left out.", "These are the figures of the magnetic order that is given, and can change much with that order.", "The remaining notes are on the crystal's structure and ground state.", "r²SCAN puts the magnetic metals Cr, Fe and Co too low in energy beside many of their compounds, so one that has been made can seem unstable, most of all where that element is among its competing phases."], "caution": "The crystal's structure or ground state is in some doubt; see the notes after the results.", "structure": {"cell": {"a": 11.447, "b": 4.343, "c": 5.106, "beta": 100.51}, "sites": [["Y", "4i", 0.1291, 0, 0.3138], ["Co", "4i", 0.2076, 0, 0.855], ["Sn", "4i", 0.4035, 0, 0.2004]], "relaxed_in": "r²SCAN", "starting_structure": "a calculated one from the Alexandria database"}, "values": {"plasma_frequency_eV": 2.64, "rms_fermi_velocity_1e5_m_per_s": 3.17, "resistivity_times_mean_free_path_1e-16_ohm_m2": 25.9, "lowest_plasma_frequency_eV": 2.38, "highest_plasma_frequency_eV": 2.79, "resistivity_times_mean_free_path_along_best_axis_1e-16_ohm_m2": 24.6, "resistivity_times_mean_free_path_along_worst_axis_1e-16_ohm_m2": 28.5}, "ground_state": {"method": "r²SCAN", "program": "dft", "energy_above_hull_meV_per_atom": 191, "magnetic_order": "antiferromagnetic"}, "notes_on_the_results": {"notes": ["The plasma frequency is 2.79 eV at 16° from a, 2.73 along b and 2.38 at 16° from the normal to the ab plane, with a root mean square of 2.64. On their own k-mesh, these sums have 0.55 states per eV and atom at the Fermi level.", "The resistivity times λ is 24.6 × 10⁻¹⁶ Ω m² along b, 25.0 at 29° from [10−1] and 28.5 at 14° from [101], with a harmonic mean of 25.9.", "The remaining notes are on the crystal's structure and ground state.", "Another structure of this formula, one from the Materials Project in space group Pnma, lies 125 meV per atom below the crystal.", "DFT often gives a metal weak moments that the real one lacks, so this one's may not be real."]}, "run_times": {"this_property": ["r²SCAN single point with band energies, 6 runs (6 atoms, 768 k-points, spin-polarised): from 29 s (bands at 494 k-points) to 85 s (bands at 656 k-points) on 16 vCPUs, summing to 6.1 min.", "BoltzTraP2, band interpolation and Boltzmann transport, 3 runs (6 atoms, 8 bands): from 4 s (189 irreducible k-points) to 10 s (1,313 irreducible k-points) on 4 vCPUs (AMD EPYC), summing to 19 s.", "Together these used 99 vCPU-minutes."]}}